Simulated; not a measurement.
{"formula": "Tl2SnS3", "space_group": "C2/m", "property": "relaxed structure and ground state", "method": {"name": "LDA", "program": "dft", "in_general": "The crystal is relaxed with density functional theory in a plane-wave PAW code, using LDA, the local density approximation, with spin. DFT starts from a learned potential's guess (PET-MAD or PET-OMat) where that lies near the starting structure, and from the starting structure too where the guess goes far. A few collinear magnetic orders are tried wherever a moment survives, and the relaxation keeps the starting symmetry unless such an order lowers it. All this is at 0 K, for perfectly ordered crystals, without zero-point energy, spin–orbit coupling, a Hubbard U or long-range dispersion forces.", "caveats": ["Spin–orbit coupling, which is left out, may narrow or close this gap. In our tests on 202 insulators with thallium, pooled over methods from PBE and r²SCAN to hybrids and G₀W₀, it took 0.15 eV off the gap in the median, and up to 1.0.", "Its PAW files were made for PBE, and in tests two programs' LDA formation energies typically differed by 0.01 eV per atom, and by 0.02 in oxides."]}, "structure": {"cell": {"a": 22.2, "b": 3.804, "c": 7.185, "beta": 92.68}, "sites": [["Tl", "4i", 0.0095, 0, 0.2536], ["Tl", "4i", 0.16, 0, 0.7772], ["Sn", "4i", 0.3466, 0, 0.7296], ["S", "4i", 0.2229, 0, 0.2696], ["S", "4i", 0.4109, 0, 0.4762], ["S", "4i", 0.4141, 0, 0.9957]], "relaxed_in": "LDA", "starting_structure": "a measured one from the Crystallography Open Database", "before_relaxation": {"space_group": "C2/m", "cell": {"a": 23.052, "b": 3.837, "c": 7.386, "beta": 94.04}, "sites": [["Tl", "4i", 0.0059, 0, 0.2525], ["Tl", "4i", 0.1636, 0, 0.7875], ["Sn", "4i", 0.3509, 0, 0.7188], ["S", "4i", 0.2141, 0, 0.288], ["S", "4i", 0.4106, 0, 0.472], ["S", "4i", 0.413, 0, 0.9884]]}}, "values": {"volume_Å3_per_atom": 25.26, "density_g_per_cm3": 6.83, "formation_energy_eV_per_atom": -0.363, "band_gap_eV": 0.24, "least_direct_gap_eV": 0.4, "magnetic_order": "none"}, "measured": ["Measured at an unlisted temperature: a = 23.052 Å, b = 3.837 Å, c = 7.386 Å and β = 94.04° (Monatshefte für Chemie 115, 1133, 1984; COD 1540278). The relaxed volume is 7.0% smaller. In the measured cell, the relaxed fractional coordinates put every atom within 0.26 Å of its measured place."], "notes_on_the_results": {"notes": ["Relaxed Tl₂SnS₃: space group C2/m, 12 atoms in the primitive cell, 25.26 Å³ per atom, 6.83 g/cm³", "Neighbours: Tl1 has 8 S at 3.16 to 3.36 Å and 2 Tl at 3.58 and 3.65 Å [TlS₈ cube]. Tl2 has 6 S (2 at 3.02, 2 at 3.04 and 2 at 3.25 Å) [distorted TlS₆ trigonal prism; 1 more S at 3.74 Å]. Sn has 4 S (2 at 2.37 and 2 at 2.45 Å) [SnS₄ tetrahedron, angles 102 to 114°]. S1 has 2 Sn at 2.45 Å (102° apart) and 2 Tl at 3.25 Å. S2 has 1 Sn at 2.37 Å and 6 Tl (2 at 3.02, 2 at 3.19 and 2 at 3.36 Å). S3 has 1 Sn at 2.37 Å and 6 Tl (2 at 3.04, 2 at 3.16 and 2 at 3.34 Å). The shortest Tl–Sn distance is 3.72 Å and Sn–Sn 3.80 Å.", "Formation energy: −0.363 eV per atom, from hcp Tl (space group P6_3/mmc), white Sn (space group I4_1/amd; LDA puts this form 18 meV per atom lower than grey Sn) and orthorhombic S₈ (space group Fddd).", "Magnetism: no moments survive from a start with parallel spins.", "Band gap (LDA): 0.24 eV, indirect, from Γ to the zone-boundary point k = (0.5, 0.5, 0). The least direct gap is 0.40 eV, at Γ. Spin–orbit coupling, which is left out, may narrow or close this gap. In our tests on 202 insulators with thallium, pooled over methods from PBE and r²SCAN to hybrids and G₀W₀, it took 0.15 eV off the gap in the median, and up to 1.0. Here k is in the reciprocal axes of the conventional cell."]}, "run_times": {"this_calculation": ["LDA single point, 3 runs (12 atoms): from 4 s (60 k-points, light settings) to 8 s (36 k-points, spin-polarised) on 4 vCPUs (AMD EPYC), summing to 18 s.", "LDA relaxation, 2 runs (12 atoms): 6 s (144 k-points, 2 steps) and 9 s (60 k-points, 10 steps) on 16 vCPUs (AMD EPYC).", "LDA single point with band energies (12 atoms, 80 k-points, bands at 130 k-points): 21 s on 16 vCPUs (Intel Xeon).", "LDA single point with band energies (12 atoms, 80 k-points, bands at 13 k-points): 6 s on 4 vCPUs (AMD EPYC).", "Together these used 11 vCPU-minutes."]}}